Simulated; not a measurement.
{"formula": "(NH4)2RuCl6", "space_group": "Fm-3m", "property": "orbital make-up of the electronic states", "method": {"name": "r²SCAN+rVV10, with Löwdin's projections of the states", "program": "our DFT code", "known_error": "In our tests on 61 crystals, our DFT code and VASP agreed within 0.05 eV on a centre and 1 point on a share nine times in ten, but another choice of orbitals often changes a share by 10 to 60% of itself, and typically moves a centre by 0.1 eV, or by 0.3 for an early metal's d and 0.7 for a metal's p."}, "notes": ["Our DFT code projects the states on free atoms' orbitals, made orthogonal by Löwdin's method, and our own script averages over energy, so counts and shares are approximate.", "The remaining notes are on the crystal's structure and ground state.", "Without a U, the gap in r²SCAN+rVV10 of a compound with moments on an open d shell can be several times too narrow.", "r²SCAN+rVV10 can choose the wrong magnetic order, or give one to a crystal that really has none."], "caution": "The crystal's structure or ground state is in some doubt; see the notes after the results.", "values": {"filled_shells": null, "shares_of_the_band_edges_percent": null}, "structure": {"cell": {"a": 9.711}, "sites": [["N", "8c", 0.25, 0.25, 0.25], ["H", "32f", 0.3109, 0.3109, 0.3109], ["Ru", "4a", 0, 0, 0], ["Cl", "24e", 0.2404, 0, 0]], "relaxed_in": "r²SCAN+rVV10", "starting_structure": "a calculated one from the Open Quantum Materials Database"}, "ground_state": {"method": "r²SCAN+rVV10", "program": "our DFT code", "energy_above_hull_meV_per_atom": 0, "magnetic_order": "ferromagnetic"}, "notes_on_the_results": {"notes": ["A run for this analysis departs from the ground state's: the bands overlap by at least 0.22 eV where they had a gap of 0.26, though this report still divides filled states from empty ones at the valence-band top. So one of the two isn't converged, or they are in different states. For that reason its figures, which follow, don't count as the crystal's values. Filled states per atom, of the shells that this analysis covers, with their centre, and in brackets their mean energies around the 10% and the 90% mark: N 2p, 4.2 electrons at −8.90 eV (−8.96 to −8.68); H 1s, 0.4 electrons at −8.90 eV (−8.96 to −8.13); Ru 4d, 6.6 electrons at −3.44 eV (−5.24 to −0.29); Cl 3p, 5.4 electrons at −2.99 eV (−4.98 to −1.61). Energies are from the valence-band top, and states are counted down to −12 eV. A shell may have gaps between its marks, and a little weight in a distant band can pull either one far out.", "A run for this analysis departs from the ground state's: the bands overlap by at least 0.22 eV where they had a gap of 0.26, though this report still divides filled states from empty ones at the valence-band top. So one of the two isn't converged, or they are in different states. For that reason its figures, which follow, don't count as the crystal's values. States within 0.3 eV of the valence-band top: 70% Ru 4d, 27% Cl 3p and 1% H 1s. The highest filled state itself is 68% Ru 4d, 30% Cl 3p and 1% H 1s. States within 0.3 eV of the conduction-band bottom: 67% Ru 4d and 32% Cl 3p. The lowest empty state itself is 71% Ru 4d, 25% Cl 3p, 1% N 2p and 1% H 1s. The analysis covers only N 2p, H 1s, Ru 4d and Cl 3p, so any other shell, such as the s of Ru, counts among the other orbitals, however large its part. The other spin's edge lies 0.54 eV below the top and 1.17 eV above the bottom. The top and the bottom have the same spin.", "The remaining notes are on the crystal's structure and ground state.", "A distortion to a lower symmetry strains the crystal by up to 0.5% and shifts atoms by up to 0.01 Å, which is averaged out in the structure that is given.", "The ground state leaves out spin–orbit coupling, which is strong on Ru, and can change or remove the moments, and with them the order and any gap."]}, "run_times": {"this_property": ["Our DFT code, r²SCAN+rVV10 single point with density of states, 2 runs (17 atoms, 10×10×10 k-mesh for the density of states, spin-polarised): 27 s (5×5×5 k-mesh) and 46 s (8×8×8 k-mesh) on 16 vCPUs (AMD EPYC)."]}}